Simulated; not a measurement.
{"formula": "BaYOsO6", "space_group": "P312", "property": "effective masses", "method": {"name": "r²SCAN without spin–orbit coupling or phonons, as the bare bands' conductivity masses, averaged over each edge's carriers at 300 K", "program": "The DFT code and BoltzTraP2 26.3.1"}, "notes": ["A carrier's mass is the harmonic mean over directions.", "The distance to the next band is the least at one k-point, among the states within 0.1 eV of the edge.", "The masses are averaged over magnetic domains.", "A density-of-states mass is that of one band with both spins which would hold as many carriers.", "The moments are held in their order, which a real crystal may have lost at 300 K. Another order, even of nearly the same energy, can halve or double a heavy mass.", "Coordinates of k are in the reciprocal axes of the conventional cell.", "The remaining notes are on the crystal's structure and ground state.", "The ground state's two gaps alone don't show whether spin–orbit coupling has inverted the bands.", "The magnetic orders were compared without spin–orbit coupling, which is strong on Os, and can change which is lowest.", "r²SCAN can choose the wrong magnetic order, or give one to a crystal that really has none."], "caution": "Some of these results are doubtful; see the notes after them.", "values": {"electron_mass_mₑ": 3.6, "electron_masses_by_direction_mₑ": {"in the ab plane": 3.8, "along c": 3.3}, "electron_density_of_states_mass_mₑ": 3.1, "effective_density_of_conduction_states_at_300_K_per_cm3": 1.4e+20, "conduction_bottom_at": "near k = (0.28, 0, 0)", "distance_to_the_next_conduction_band_of_its_spin_eV": 0.15, "distance_to_the_conduction_bottom_of_the_other_spin_eV": 0.18, "hole_mass_mₑ": 6.9, "hole_masses_by_direction_mₑ": {"in the ab plane": 8.6, "along c": 4.9}, "hole_density_of_states_mass_mₑ": 8.7, "effective_density_of_valence_states_at_300_K_per_cm3": 6.4e+20, "valence_top_at": "near k = (0.64, −0.29, 0.3)", "distance_to_the_next_valence_band_of_its_spin_eV": 1.68, "distance_to_the_valence_top_of_the_other_spin_eV": 1.42}, "structure": {"cell": {"a": 5.57, "c": 5.55}, "sites": [["Ba", "1a", 0, 0, 0], ["Y", "1d", "1/3", "2/3", 0.5], ["Os", "1f", "2/3", "1/3", 0.5], ["O", "6l", 0.4002, 0.0464, 0.6954]], "relaxed_in": "r²SCAN", "starting_structure": "a calculated one from the Alexandria database"}, "ground_state": {"method": "r²SCAN", "program": "dft", "energy_above_hull_meV_per_atom": 89, "magnetic_order": "ferromagnetic"}, "notes_on_the_results": {"notes": ["Spin–orbit coupling, which is left out, takes much of r²SCAN's gap, so the real masses may be far from these, and even several times lighter.", "HSE06 puts the conduction bottom at Γ, so the electrons' masses may differ from these.", "HSE06 puts the valence top at L, so the holes' masses may differ from these.", "The gap of these bands, 0.13 eV, is well under HSE06's, 1.29, but HSE06 can overstate the gaps of such compounds, so either may be the nearer.", "The real crystal may be a metal, without these band edges.", "The remaining notes are on the crystal's structure and ground state.", "A distortion to a lower symmetry strains the crystal by up to 0.6% and shifts atoms by up to 0.05 Å, which is averaged out in the structure that is given.", "Without a U, the gap in r²SCAN of a compound with moments on an open d shell can be several times too narrow."], "on_the_method": {"known_error": "We have no test on magnets or on bands as narrow as its electrons' and holes', whose masses depend strongly on the functional, and whose real carriers often hop as small polarons."}}, "run_times": {"this_property": ["r²SCAN single point with band energies, 6 runs (9 atoms, 300 k-points, spin-polarised): from 11 s (bands at 109 k-points) to 68 s (bands at 70 k-points) on 16 vCPUs, summing to 3.2 min.", "BoltzTraP2, band interpolation and Boltzmann transport (9 atoms, 5 bands, 426 irreducible k-points): 8 s on 4 vCPUs (AMD EPYC).", "Together these used 53 vCPU-minutes."]}}